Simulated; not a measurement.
{"fragment": "CN", "formula": "CN", "face": "PtSi(011)", "about": "Part of a network of reactions for the thermal atomic layer deposition of PtSi on itself. The slab was cut from the crystal at rev-vdW-DF2's lattice (a = 5.657, b = 3.626, c = 5.967 Å), and is 8.2 Å thick, with its lowest 50% of atoms held and Si outermost. In rev-vdW-DF2 it had the lowest surface energy of 37 endings of 9 low-index faces that aren't polar, each in its smallest cell, at chemical potentials midway between those of the film's equilibria with its two neighbouring solids. In rev-vdW-DF2's tests of this slab with Cl, CO and an adatom, a finer k-mesh than the energies' moved an energy of adsorption by up to 0.02 eV (1.4%), and more held layers by 0.11 eV (9.7%), where the percentages are of those energies' mean size.", "method": "Plane-wave PAW DFT. rev-vdW-DF2 made the structures and vibrations, from starts that learned potentials proposed, and r²SCAN+rVV10, optB88-vdW and RPBE are single points on those structures. optB88-vdW is close kin to rev-vdW-DF2, so their agreement shows little, and RPBE has no dispersion, so it binds large fragments too weakly. A star marks what is adsorbed. Each fragment is alone in its cell on a clean face, where a film that grows is crowded and rough. Energies are electronic, with no zero-point energy unless they say so. The slab is Pt48Si48, with its lowest 48 atoms held, in a cell of 1.58 nm² by 25 Å, with a dipole correction. Its k-mesh is 2×2 shifted for structures and 2×2 shifted for energies, which are extrapolated from a Gaussian smearing of 0.2 eV. Each energy had a search for lower electronic states. rev-vdW-DF2's also tested for a magnet, and the other methods have spin only where it found one. Free molecules and solids were relaxed in rev-vdW-DF2 too, in cells and meshes of their own, and each method has one cutoff for them and the slab. Atoms count as bonded within 1.22 times the sum of their covalent radii plus 0.1 Å, and hollows of different stacking aren't told apart. Wavenumbers are with the slab held still, so by the reduced mass the stretch of a bond to one of its atoms is too low, by up to about half where that atom is much the lighter.", "search": "The learned potential PET-MAD relaxed 40 starts, which were made by docking it at random sites. It then tried 16 changes to the lowest. Another learned potential relaxed 48 more starts. DFT relaxed 3 of the proposed structures.", "known_errors": ["Against 9 binding energies of H, O and small molecules on Ru, Rh and Ir, derived from measurements, the mean absolute error was 0.33 eV (29% of the mean size) in rev-vdW-DF2, 0.49 (43%) in r²SCAN+rVV10, 0.33 (29%) in optB88-vdW and 0.29 (25%) in RPBE. In rev-vdW-DF2, all of them were too strong. RPBE's error is mostly that of NH₃ and two alkanes, which it binds too weakly or not at all. In rev-vdW-DF2, 7 differences between them of over 0.2 eV (0.61 on average) were 25% off, and 100% had the right sign. So rev-vdW-DF2 missed our pass mark (0.2 eV and 25%, with differences under 50% off and 85% right in sign). Trends between faces are barely tested. No measured case had a halogen, a precursor or a large ligand, or was on Mo or a compound.", "A random 75 early fragments were searched again, about three times as hard and from another seed. In rev-vdW-DF2 that found a state over 0.1 eV lower (3% of a mean formation energy) in 6 of them, by at most 0.8 eV. The larger ones among them had had about 50 to 65 starts on PET-MAD, where later ones have 112."], "formation_energy_eV": {"reaction": "CH4(g) + NH3(g) → CN* + 3.5 H2(g)", "rev-vdW-DF2": 2.29, "r²SCAN+rVV10": 2.5, "optB88-vdW": 2.14, "RPBE": 2.49, "range": "0.36 eV, 15% of their mean size (0.36 eV without RPBE)", "signs": "agree"}, "in_rev-vdW-DF2": {"bonded": "C to 1 Si", "bonds_to_the_slab_Å": {"C1–Si(s)": [1.84]}, "own_bonds_Å": {"C1–N2": 1.17}, "bader_charge_e": -0.84, "bader_charges_e": {"C1": 0.26, "N2": -1.09}, "work_function_eV": {"clean": 5.07, "with_it": 5.58}, "largest_move_of_a_slab_atom_Å": 0.1, "poses_and_their_eV_above_it_on_the_structures_mesh": [["C to 1 Si", 0.0], ["N to 1 Si", 0.25]], "structure_Å": "C1 0.00 0.00 1.69; N2 0.22 -0.16 2.83; Si(s) -0.35 0.24 -0.10"}, "run_times": ["a search for a fragment's poses with the learned potential PET-MAD (98 atoms): 133 s on 16 vCPUs (AMD EPYC).", "relaxations with a learned potential, and not DFT (98 atoms): 5 s on one shared H100.", "rev-vdW-DF2 relaxation of a slab, 4 runs (96 to 98 atoms): 43 to 241 s each on 16 vCPUs (AMD EPYC, Intel Xeon).", "rev-vdW-DF2 single point on a slab, with a search for lower electronic states, 3 runs (96 to 98 atoms): 25 to 318 s each on 16 vCPUs (AMD EPYC).", "r²SCAN+rVV10 single point on a slab, with a search for lower electronic states, 2 runs (96 to 98 atoms): 137 to 493 s each on 16 vCPUs (AMD EPYC, Intel Xeon).", "optB88-vdW single point on a slab, with a search for lower electronic states, 2 runs (96 to 98 atoms): 42 to 44 s each on 16 vCPUs (AMD EPYC).", "RPBE single point on a slab, with a search for lower electronic states, 2 runs (96 to 98 atoms): 25 to 32 s each on 16 vCPUs (AMD EPYC).", "rev-vdW-DF2 force constants of an adsorbate by finite differences in the DFT code (98 atoms): 372 s on 16 vCPUs (AMD EPYC)."]}